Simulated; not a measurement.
{"formula": "GaCr3TiSe8", "space_group": "R3m", "property": "infrared spectrum", "method": {"name": "r²SCAN, from the harmonic vibrations at Γ and the Born charges, with those charges from Berry phases, and with the electronic permittivity in PBEsol+U (U = 2.8 eV on Cr)", "program": "dft", "known_error": "In our tests of r²SCAN on 200 measured infrared and Raman lines of 41 crystals, half of the frequencies were within 1.6% and nine in ten within 7%, soft ones worst, but no intensity was compared with a measurement; none of those tests was on a magnet."}, "notes": ["By symmetry, the optical modes are 9A1 + 12E, seen in both Raman and infrared spectra; and 3A2, seen in neither.", "Only a few kinds of bond are examined in naming a mode's motion, so it may also stretch others.", "The lines are at their harmonic, transverse frequencies. Stability away from Γ wasn't calculated. Intensities are areas, averaged over directions and for a mole of the formula as it's written. A relative one has the largest as 100, and is null where symmetry forbids the line. Brackets give the direction of the field that is absorbed. Only the main shares of the kinetic energy are given.", "The remaining notes are on the crystal's structure and ground state.", "r²SCAN can choose the wrong magnetic order, or give one to a crystal that really has none."], "caution": "Some of these results are doubtful; see the notes after them.", "values": {"infrared_active_lines": 21, "strongest_line_cm-1": 253, "its_intensity_km_per_mol": 1174, "total_intensity_km_per_mol": 2420, "highest_polar_longitudinal_frequency_cm-1": 326, "lines": [{"frequency_cm-1": 87, "symmetry": "E (⊥ c)", "relative_intensity": 1, "raman_active": true, "kinetic_energy": "Se 68%, Ti 15%"}, {"frequency_cm-1": 90, "symmetry": "A2", "relative_intensity": null, "raman_active": false, "kinetic_energy": "Se 73%, Cr 27%"}, {"frequency_cm-1": 104, "symmetry": "E (⊥ c)", "relative_intensity": 0, "raman_active": true, "kinetic_energy": "Se 59%, Ga 28%"}, {"frequency_cm-1": 107, "symmetry": "A1 (∥ c)", "relative_intensity": 0, "raman_active": true, "kinetic_energy": "Se 55%, Ga 34%"}, {"frequency_cm-1": 124, "symmetry": "E (⊥ c)", "relative_intensity": 4, "raman_active": true, "kinetic_energy": "Se 80%"}, {"frequency_cm-1": 133, "symmetry": "E (⊥ c)", "relative_intensity": 0, "raman_active": true, "kinetic_energy": "Se 89%"}, {"frequency_cm-1": 136, "symmetry": "A1 (∥ c)", "relative_intensity": 0, "raman_active": true, "kinetic_energy": "Se 85%"}, {"frequency_cm-1": 141, "symmetry": "A2", "relative_intensity": null, "raman_active": false, "kinetic_energy": "Se 100%"}, {"frequency_cm-1": 143, "symmetry": "E (⊥ c)", "relative_intensity": 0, "raman_active": true, "kinetic_energy": "Se 93%"}, {"frequency_cm-1": 151, "symmetry": "E (⊥ c)", "relative_intensity": 0, "raman_active": true, "kinetic_energy": "Se 91%"}, {"frequency_cm-1": 175, "symmetry": "A1 (∥ c)", "relative_intensity": 0, "raman_active": true, "kinetic_energy": "Se 94%"}, {"frequency_cm-1": 178, "symmetry": "E (⊥ c)", "relative_intensity": 0, "raman_active": true, "kinetic_energy": "Se 96%"}, {"frequency_cm-1": 194, "symmetry": "A1 (∥ c)", "relative_intensity": 6, "raman_active": true, "kinetic_energy": "Se 85%"}, {"frequency_cm-1": 219, "symmetry": "A1 (∥ c)", "relative_intensity": 0, "raman_active": true, "kinetic_energy": "Se 92%"}, {"frequency_cm-1": 225, "symmetry": "E (⊥ c)", "relative_intensity": 6, "raman_active": true, "kinetic_energy": "Cr 43%, Se 29%"}, {"frequency_cm-1": 232, "symmetry": "A1 (∥ c)", "relative_intensity": 4, "raman_active": true, "kinetic_energy": "Se 54%, Ga 40%", "motion": "stretches Ga–Se"}, {"frequency_cm-1": 235, "symmetry": "A2", "relative_intensity": null, "raman_active": false, "kinetic_energy": "Cr 73%, Se 27%"}, {"frequency_cm-1": 235, "symmetry": "E (⊥ c)", "relative_intensity": 3, "raman_active": true, "kinetic_energy": "Se 45%, Ga 28%, Cr 24%", "motion": "stretches Ga–Se"}, {"frequency_cm-1": 242, "symmetry": "E (⊥ c)", "relative_intensity": 0, "raman_active": true, "kinetic_energy": "Cr 65%, Se 30%"}, {"frequency_cm-1": 253, "symmetry": "E (⊥ c)", "relative_intensity": 100, "raman_active": true, "kinetic_energy": "Cr 69%, Se 23%"}, {"frequency_cm-1": 259, "symmetry": "A1 (∥ c)", "relative_intensity": 51, "raman_active": true, "kinetic_energy": "Cr 49%, Se 28%, Ti 17%"}, {"frequency_cm-1": 289, "symmetry": "A1 (∥ c)", "relative_intensity": 1, "raman_active": true, "kinetic_energy": "Cr 82%, Se 17%"}, {"frequency_cm-1": 305, "symmetry": "A1 (∥ c)", "relative_intensity": 11, "raman_active": true, "kinetic_energy": "Ti 51%, Cr 29%, Se 20%", "motion": "stretches Ti–Se"}, {"frequency_cm-1": 324, "symmetry": "E (⊥ c)", "relative_intensity": 17, "raman_active": true, "kinetic_energy": "Ti 43%, Cr 29%, Se 27%", "motion": "stretches Ti–Se"}]}, "structure": {"cell": {"a": 7.411, "c": 17.917}, "sites": [["Ga", "3a", 0, 0, 0], ["Cr", "9b", 0.1587, 0.8413, 0.4576], ["Ti", "3a", 0, 0, 0.6002], ["Se", "3a", 0, 0, 0.3786], ["Se", "3a", 0, 0, 0.8647], ["Se", "9b", 0.153, 0.847, 0.7085], ["Se", "9b", 0.1675, 0.8325, 0.2026]], "relaxed_in": "r²SCAN", "starting_structure": "a guess, made by putting other elements into another crystal's structure, and relaxing or resizing it with learned potentials"}, "ground_state": {"method": "r²SCAN", "program": "dft", "energy_above_hull_meV_per_atom": 0, "magnetic_order": "antiferromagnetic", "kind_of_order_is_decided_in_this_method": false}, "notes_on_the_results": {"notes": ["HSE06 gave no electronic permittivity. The response to a field didn't converge with the k-points of our usual mesh, and no finer one was run. So PBEsol stood in for HSE06, with a U of 2.8 eV on Cr. In our tests PBEsol+U's value was 8 to 34% above HSE06's in seven magnets, and 81% in one with a narrow gap, so it doesn't compare well with another crystal's in HSE06.", "The Born charges, as means over directions and each element's atoms, are 2.82 for Ga, 1.77 for Cr, 3.29 for Ti and −1.43 for Se. A line's dipole needn't follow from the mean Born charges, since their principal values run from 0.90 to 3.15 for Cr, from 2.73 to 4.41 for Ti and from −2.52 to −0.50 for Se.", "The remaining notes are on the crystal's structure and ground state.", "The magnetic order is undecided, since the lowest states are too close to rank with confidence.", "The gap depends on the order: in r²SCAN and on the same k-points, another state, with a net moment of 9.0 μB per formula unit, has a gap that is 0.47 eV narrower.", "Without a U, the gap in r²SCAN of a compound with moments on an open d shell can be several times too narrow."]}, "run_times": {"this_property": ["r²SCAN finite-difference Γ-point phonons with their ground state (26 atoms, 108 k-points, spin-polarised): 28 min on 16 vCPUs (AMD EPYC).", "r²SCAN single point with Berry-phase polarisation, 21 runs (26 atoms, 5×5×5 k-mesh, spin-polarised): 43 s to 3.3 min each on 16 vCPUs (AMD EPYC), summing to 41 min.", "HSE06 single point (26 atoms, 25 k-points, spin-polarised): 1.8 min on 16 vCPUs (AMD EPYC).", "HSE06 DFPT permittivity and Born charges with their ground state (26 atoms, 25 k-points, spin-polarised): 1.7 h on 32 vCPUs (AMD EPYC).", "PBEsol+U single point (26 atoms, 25 k-points, spin-polarised): 23 s on 4 vCPUs (AMD EPYC).", "PBEsol+U single point (26 atoms, 108 k-points, spin-polarised): 31 s on 16 vCPUs (AMD EPYC).", "PBEsol+U single point with band energies, 2 runs (26 atoms, 108 k-points, spin-polarised): 25 s (bands at 3 k-points) and 66 s (bands at 46 k-points) on 16 vCPUs (AMD EPYC).", "PBEsol+U DFPT permittivity and Born charges with their ground state (26 atoms, 108 k-points, further k-points of its own for the field's response, spin-polarised): 7.5 min on 16 vCPUs (AMD EPYC).", "Together these used 76 vCPU-hours."]}}